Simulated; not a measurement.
{"formula": "Ti2Ir2In", "space_group": "P4/mbm", "property": "Bader charges", "method": {"name": "r²SCAN, with Bader's analysis of the density", "program": "our DFT code", "known_error": "In our tests on over 100 crystals, our DFT code's and VASP's mean charges of an element differed by 0.01 e in the median, and by about 0.3 e at most, in perchlorates, where our DFT code's match a calculation with all the electrons."}, "notes": ["A Bader charge is not an oxidation state: in a salt it's usually smaller, and in an alloy it also counts how the atoms share the space.", "Our own script averages the atoms' charges, and gives any maximum of the density on a bond between two like atoms of a non-metal or metalloid to those atoms.", "Electrons between the atoms, as in an electride, count as an atom's unless the density has a maximum there.", "The values leave out spin–orbit coupling."], "structure": {"cell": {"a": 7.479, "c": 2.957}, "sites": [["Ti", "4g", 0.1589, 0.6589, 0], ["Ir", "4h", 0.3658, 0.8658, 0.5], ["In", "2b", 0, 0, 0.5]], "relaxed_in": "r²SCAN", "starting_structure": "a calculated one from the Alexandria database"}, "values": {"mean_charges_e": {"Ti": 1.52, "Ir": -1.61, "In": 0.18}, "mean_basin_volumes_Å3": {"Ti": 9.5, "Ir": 22.2, "In": 19.4}}, "ground_state": {"method": "r²SCAN", "program": "our DFT code", "energy_above_hull_meV_per_atom": 28, "magnetic_order": "none"}, "run_times": {"this_property": ["Our DFT code, r²SCAN single point with Bader charges (10 atoms, 550 k-points): 35 s on 4 vCPUs (AMD EPYC)."]}}